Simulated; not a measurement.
{"material": "amorphous Zr₆₀Ta₄₀ oxide", "nominal_atomic_percent": {"O": 68.75, "Ta": 12.5, "Zr": 18.75}, "how_its_cells_were_made": "The learned potential PET-MAD-S 1.6 cooled 6 melts of about 96 atoms (starting temperature 3700 to 4500 K) at 81 to 99 K/ps, with its pressure corrected to DFT's, to 45% of their starting temperature, and then to 300 K in a few ps. VASP, in r²SCAN+rVV10 without spin, then relaxed each glass's atoms and volume at 0 K. Springs kept the hot anions from pairing. So fast a quench leaves more disorder than a real glass has, and the composition may really crystallise or unmix.", "cell": "Number 2 of 6. One cell's values scatter about the glass's.", "atoms_in_the_cell": {"O": 66, "Ta": 12, "Zr": 18}, "structure": {"method": "A learned potential's quench, last relaxed in r²SCAN+rVV10 by our DFT code.", "cubic_cell_side_angstrom": 10.677, "positions_angstrom": {"O": [[4.39, 8.0, 8.12], [8.24, 1.58, 5.06], [9.91, 3.87, 1.66], [1.33, 5.24, 6.53], [9.44, 9.26, 8.58], [0.17, 2.51, 3.91], [6.54, 6.24, 7.18], [1.94, 0.53, 9.06], [6.63, 3.63, 5.61], [3.74, 9.19, 4.02], [4.26, 2.45, 7.58], [10.0, 0.78, 9.81], [2.88, 10.62, 1.98], [2.22, 6.74, 2.53], [9.2, 8.56, 0.45], [2.45, 4.33, 3.37], [9.2, 9.75, 5.84], [1.38, 2.55, 6.95], [10.45, 6.85, 8.09], [4.49, 0.89, 9.78], [9.44, 4.12, 5.6], [7.67, 2.8, 2.55], [4.02, 4.85, 1.25], [1.39, 8.6, 8.65], [6.21, 1.46, 1.06], [8.67, 6.32, 10.04], [1.48, 3.19, 1.24], [3.55, 10.22, 6.84], [5.36, 4.58, 3.37], [8.38, 0.05, 1.07], [9.18, 0.18, 3.38], [4.1, 4.21, 5.67], [7.79, 5.33, 3.98], [9.47, 1.43, 7.19], [6.36, 1.32, 6.8], [0.62, 2.93, 9.41], [1.04, 8.78, 0.87], [6.95, 8.7, 9.82], [0.62, 5.97, 0.28], [0.83, 0.02, 6.61], [7.16, 0.73, 9.12], [6.63, 10.11, 4.5], [3.89, 2.17, 1.74], [7.03, 7.49, 4.89], [5.66, 1.83, 3.65], [0.39, 0.99, 1.53], [9.61, 7.0, 5.77], [6.89, 3.46, 8.23], [4.73, 7.32, 2.09], [6.99, 5.12, 1.01], [5.57, 3.47, 10.2], [10.01, 8.32, 3.28], [3.28, 4.84, 8.85], [5.86, 6.41, 9.8], [8.7, 2.93, 10.45], [3.92, 9.43, 0.04], [4.53, 6.71, 4.6], [5.67, 9.97, 2.13], [7.52, 7.75, 2.51], [9.19, 4.42, 8.06], [10.11, 5.69, 3.32], [3.12, 1.39, 4.69], [1.12, 10.65, 3.92], [6.78, 9.22, 7.18], [3.07, 7.09, 10.56], [1.57, 8.48, 5.67]], "Ta": [[8.41, 10.23, 9.87], [3.77, 5.66, 3.15], [5.64, 2.03, 8.8], [8.8, 7.07, 3.94], [6.15, 7.74, 8.23], [2.57, 10.04, 5.24], [10.5, 2.46, 0.37], [7.5, 10.54, 6.05], [0.55, 1.38, 8.19], [10.21, 5.45, 6.82], [4.13, 5.67, 10.25], [4.52, 0.45, 1.02]], "Zr": [[10.14, 9.81, 1.93], [0.01, 7.57, 10.04], [3.09, 9.6, 8.78], [2.78, 3.95, 7.13], [7.37, 7.17, 0.59], [7.25, 0.78, 2.8], [8.18, 2.98, 6.77], [2.89, 8.5, 1.58], [2.03, 1.77, 2.79], [6.14, 5.54, 5.24], [0.94, 5.08, 2.0], [5.76, 3.38, 1.72], [5.63, 8.38, 3.6], [7.75, 4.46, 9.83], [9.11, 3.76, 3.51], [10.28, 0.89, 5.0], [4.94, 2.32, 5.38], [0.02, 8.66, 6.93]]}}, "density": {"method": "The volume that VASP's r²SCAN+rVV10 gave after the learned potential's quench.", "known_error": "It was 4% from the measured density (root mean square) in 45 oxide glasses and dense films.", "g_per_cm3": 6.64}, "thermal_conductivity": {"method": "Calculated by the harmonic theory of Allen and Feldman, in r²SCAN+rVV10 without spin, by our plane-wave PAW DFT code. That relaxed the cell's atoms again at its volume, to 0.003 eV/Å, and found its force constants by perturbation theory, at 500 eV and Γ. They were interpolated to 4×4×4 wavevectors, with the long-ranged forces of the Born charges. A mode's diffusivity sums its couplings to the others by the heat flux, and we gave that sum's delta function a Gaussian's standard deviation of 1.2 meV, which is four spacings of the lower half of the modes. The modes have Bose–Einstein statistics, and the structure is frozen at every temperature. Anharmonicity, the long free paths of sound waves, any electrons' heat and a film's interfaces are left out.", "known_error": "It usually reads low, and it failed its check on films. For about 55 bulk oxide glasses at room temperature, it gave a median 0.8 of the measured value, and 0.65 to 1.1 for eight in ten. About a quarter of those were measured as diffusivities, which we multiplied by our own heat capacities. For 19 oxide and nitride films the median was 0.8 too, but that range was 0.5 to 1.6, and it predicted the changes between one laboratory's films no better than assuming none. In–Zn and In–Ga–Zn oxides read 0.45 to 0.75, and no oxide of Hf or Zr could be checked. Other temperatures are nearly unchecked, and the cold values can be much lower still, as Si₃N₄'s was at 100 K.", "cautions": ["Some of these results are doubtful; see the notes after them."], "at_300_k_w_per_m_k": 0.878, "along_x_y_and_z_at_300_k_w_per_m_k": [0.836, 0.874, 0.924], "by_temperature_w_per_m_k": {"100 K": 0.428, "150 K": 0.599, "200 K": 0.724, "250 K": 0.813, "300 K": 0.878, "400 K": 0.959, "500 K": 1.01, "600 K": 1.03}, "notes_on_the_results": {"cautions": ["In this cell, some interpolated modes away from Γ are imaginary, and are left out."]}}, "dielectric_response": {"method": "Perturbation theory in r²SCAN+rVV10 by our DFT code, on a shifted 2×2×2 mesh, with the ions' part from the harmonic modes at Γ. One soft mode can dominate that part in a cell.", "known_error": "These weren't themselves checked against measurements. In 356 oxide cells both constants were a median 2% above those of a method in VASP, whose static constant erred by about 25% against measured oxides. That one was 1.6 to 1.8 times too high for five of nine films with much La or Zr, and only 0.4 to 0.6 of the four highest measured constants, those of Nb₂O₅, SrTa₂O₆, LaLuO₃ and a bismuth borate.", "electronic_dielectric_constant": 4.63, "static_dielectric_constant": 23.0, "mean_born_charges_e": {"O": -2.53, "Ta": 5.95, "Zr": 5.31}}, "run_times": ["r²SCAN+rVV10 relaxation, perturbation theory with a field and Allen–Feldman sums in our DFT code (96 atoms): 467 s on 16 vCPUs (AMD EPYC)."]}